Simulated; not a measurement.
{"formula": "SrBiO3", "space_group": "C2/c", "property": "band gap under pressure", "method": {"name": "r²SCAN, from cells of slightly less and more volume with the shape and atoms relaxed, at 0 K", "program": "dft", "known_error": "In our tests of r²SCAN on nine mostly stiff crystals without moments, the gap's dE/d ln V was on average 1.0 eV from the measured one and its dE/dP 7 meV per GPa, though a soft crystal's error per GPa can be many times that."}, "notes": ["The slopes leave out spin–orbit coupling, which can change them."], "caution": "Some of these results are doubtful; see the notes after them.", "values": {"gap_slope_with_pressure_meV_per_GPa": 6.1, "gap_slope_with_log_volume_eV": -0.7, "least_direct_gap_slope_with_log_volume_eV": -0.94, "hydrostatic_bulk_modulus_GPa": 116}, "structure": {"cell": {"a": 10.582, "b": 6.047, "c": 10.328, "beta": 109.21}, "sites": [["Sr", "8f", 0.1371, 0.2038, 0.6311], ["Bi", "4c", 0.25, 0.25, 0], ["Bi", "4e", 0, 0.276, 0.25], ["O", "8f", 0.0786, 0.2313, 0.0647], ["O", "8f", 0.1523, 0.4587, 0.8309], ["O", "8f", 0.1759, 0.027, 0.3736]], "relaxed_in": "r²SCAN", "starting_structure": "a calculated one from the Alexandria database"}, "ground_state": {"method": "r²SCAN", "program": "dft", "energy_above_hull_meV_per_atom": 14, "band_gap_eV": 0.91, "band_gap_with_spin_orbit_eV": 0.84, "magnetic_order": "none"}, "notes_on_the_results": {"notes": ["With 2% less and more volume (steps of 0.02 in ln V), and the shape and atoms relaxed, the pressure changes by +2.44 and −2.21 GPa, which is a bulk modulus of 116 GPa. Each 1% of volume changes a by 0.31%, b by 0.39% and c by 0.32%, and the angles too.", "The r²SCAN gap changes by +14 meV when squeezed and by −14 meV when stretched, so dE/d ln V is −0.70 eV and dE/dP is 6.1 meV per GPa.", "The least direct gap changes by +19 meV when squeezed and by −18 meV when stretched, so its dE/d ln V is −0.94 eV and its dE/dP is 8.1 meV per GPa.", "A slope of under 1 eV in the volume is within the method's error, so even its sign is unsure.", "The remaining notes are on the crystal's structure and ground state.", "The crystal lies 14 meV per atom above another structure of this formula, a measured one (COD 1008815) in space group P2_1/c.", "At its size, the gap in r²SCAN is typically 20 to 40% too narrow, by our tests, and can be under half the real one."]}, "run_times": {"this_property": ["r²SCAN relaxation in a fixed cell, 7 runs (20 atoms, 120 k-points): from 15 s (4 steps) to 27 s (6 steps) on 16 vCPUs (AMD EPYC), summing to 2.5 min.", "r²SCAN single point with band energies, 3 runs (20 atoms, 72 k-points, bands at 42 k-points): 9 to 12 s each on 16 vCPUs (AMD EPYC), summing to 31 s.", "Together these used 48 vCPU-minutes."]}}